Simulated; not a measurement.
{"material": "MoIr on Ge(001)", "family": "metallic compounds on silicon and germanium", "design": {"semiconductor": "Ge", "face": "(001)", "contact": "MoIr"}, "name": "MoIr on Ge(001)", "semiconductor": "Ge", "semiconductor_face": "(001)", "contact": "MoIr", "contact_structure": "relaxed from COD 1523679", "contact_space_group": "Pmma", "spin": "none, so any magnetic order is left out", "terminating_element": null, "segregated_element": null, "method": "Periodic cells of alternating semiconductor and contact, each with two interfaces and its own orientation of the contact, which takes the strain. The learned potential PET-MAD chose each cell's endings and arrangement. Our DFT code then relaxed all but the semiconductor's middle in r²SCAN (PAW, 480 eV). A barrier joins r²SCAN's Fermi level to the bulk's HSE06 band edges through the electrostatic potential in that middle, with spin–orbit coupling in the valence edge. It and the interface energy are means of the cell's two interfaces. The interface energy is against the bulk semiconductor and the strained contact, whose strain energy is the learned potential's, at the chemical potentials given, which are in the middle of any range that is left free, and against the pure element for any added atoms. That with no reservoir has each cell at the potentials that favour it least, of those that the two crystals allow. A relaxation has settled once its forces are under 0.12 eV/Å and the next step promises under 0.03 eV, or once they are under 0.35 eV/Å and two steps have gained under 0.03 eV.", "check_against_measurements": {"summary": "This method failed its comparison with measurements on such contacts. Against published barriers of 12 compound contacts on Si and Ge, half of them sputtered nitrides and most with one reading, it was 0.30 eV off (root mean square). The difference between two contacts was 0.36 eV off, which is worse than the 0.26 eV of predicting none, and had the right sign in only 7 of 18 pairs that differ by 0.2 eV or more. Three of the nitrides, including the worst miss, had an amorphous layer at the interface, which the calculation lacks, but it fails without them too. SiGe and interface energies are unchecked. So these values are this method's, and aren't known to be a real contact's.", "properties": {}}, "known_limit": "In the comparison with measurements, six of the seven contacts on Ge whose electron barriers were calculated under 0.35 eV measure 0.49 to 0.60 eV. So a low calculated electron barrier on Ge, or a high one for holes, is probably not a real contact's.", "notes": ["every interface is clean and at 0 K; the search lets the outer 3 to 4 Å of each crystal mix, which for a reactive metal can take up most or all of the contact, as that may be only 11 Å thick", "the search is short and can miss the lowest arrangement, and the barriers have no image lowering or band bending", "the k-mesh is shifted to leave out the zone's centre, so states at a band's very edge aren't sampled; a negative barrier means that the Fermi level lies in the band, and its size is rough", "VASP supplied the band edges' small steps from the k-mesh to the true extrema, and the spin–orbit shift"], "caution": "Some of these results are doubtful; see the notes after them.", "electron_barrier_eV": 0.49, "hole_barrier_eV": 0.16, "hse06_band_gap_eV": 0.65, "interface_energy_J_per_m2": 1.04, "interface_energy_with_no_reservoir_J_per_m2": 1.29, "values_are": "means over the cells", "cells_without_a_result": 0, "barrier_standard_error_eV": 0.07, "barrier_standard_error_is": "from the 0.14 eV by which such a contact's cells usually scatter", "chemical_potentials_against_the_elements_eV": {"Ge": 0.0, "Mo": -0.34, "Ir": -0.34}, "cells": [{"contact_face": "(100)", "contact_strains_percent": [2.8, -1.8], "area_angstrom2": 80.5, "formula": "Ge76Ir37Mo34", "electron_barrier_eV": 0.59, "hole_barrier_eV": 0.06, "interface_energy_J_per_m2": 1.19, "rough_electron_barriers_at_the_semiconductors_upper_and_lower_faces_from_the_field_in_its_middle_eV": [0.52, 0.66], "k_mesh": [6, 2, 1], "largest_force_eV_per_angstrom": 0.064, "relaxation_settled": true, "thickest_mixed_layer_angstrom": 2.1, "contact_atoms": 71, "contact_atoms_over_3.6_angstrom_from_the_semiconductors": 41, "structure_from_the_learned_potential": {"lattice_angstrom": [[4.013, 4.013, 0.0], [-12.04, 8.027, 0.0], [-3.529, 1.665, 34.303]], "species": ["Mo", "Ir", "Mo", "Ir", "Mo", "Ir", "Mo", "Ir", "Ir", "Mo", "Ir", "Mo", "Ge", "Mo", "Mo", "Mo", "Mo", "Mo", "Ir", "Ir", "Ir", "Ir", "Ir", "Ir", "Ge", "Ge", "Ge", "Ge", "Ge", "Ge", "Ge", "Ge", "Ge", "Ge", "Ge", "Ge", "Ge", "Ge", "Ge", "Ge", "Ge", "Ge", "Ge", "Ge", "Ge", "Ge", "Ge", "Ge", "Ge", "Ge", "Ge", "Ge", "Ge", "Ge", "Ge", "Ge", "Ge", "Ge", "Ge", "Ge", "Ge", "Ge", "Ge", "Ge", "Ge", "Ge", "Ge", "Ge", "Ge", "Ge", "Ge", "Ge", "Ge", "Ge", "Ge", "Ge", "Ge", "Ge", "Ge", "Ge", "Ge", "Ge", "Ge", "Ge", "Ge", "Ge", "Ge", "Ge", "Ge", "Ge", "Ge", "Ge", "Ge", "Ge", "Ge", "Ir", "Ge", "Ge", "Ge", "Ir", "Ir", "Ir", "Ir", "Ir", "Mo", "Ir", "Mo", "Ge", "Mo", "Mo", "Mo", "Mo", "Mo", "Ir", "Ir", "Ir", "Ir", "Mo", "Ir", "Mo", "Mo", "Ir", "Mo", "Mo", "Mo", "Mo", "Mo", "Mo", "Mo", "Ir", "Ir", "Ir", "Ir", "Ir", "Ir", "Mo", "Mo", "Mo", "Mo", "Mo", "Mo", "Ir", "Ir", "Ir", "Ir", "Ir", "Ir"], "cartesian_positions_angstrom": [[-0.911, 0.732, -13.226], [-8.231, 10.108, -13.14], [1.15, 2.769, -13.165], [-10.261, 8.119, -13.12], [-4.203, 4.087, -13.095], [-6.893, 4.762, -13.055], [-2.21, 6.076, -13.07], [-4.906, 6.785, -13.05], [0.465, 5.427, -13.063], [-7.607, 7.445, -13.057], [-1.544, 3.402, -13.053], [-5.553, 9.469, -13.042], [-7.734, 11.54, -11.053], [-9.705, 9.613, -11.018], [-4.443, 8.374, -10.959], [-6.508, 6.361, -10.937], [-1.089, 4.896, -10.937], [-3.061, 2.981, -10.932], [-1.733, 7.638, -10.87], [-0.364, 2.198, -10.909], [-3.792, 5.653, -10.871], [1.586, 4.282, -10.864], [-7.089, 8.975, -10.836], [-9.142, 6.994, -10.814], [1.163, 2.737, -8.972], [-5.382, 5.131, -8.917], [-2.508, 6.466, -8.896], [-1.567, 1.345, -8.844], [-6.145, 7.884, -8.683], [-9.83, 8.189, -8.638], [-2.047, 3.916, -8.462], [-3.987, 7.968, -7.307], [-11.98, 8.103, -7.247], [-0.016, 3.873, -7.055], [-7.979, 8.06, -7.051], [-4.05, 4.128, -7.035], [0.011, 1.925, -5.616], [-8.01, 5.974, -5.743], [-8.028, 10.11, -5.721], [-0.007, 6.017, -5.734], [-4.026, 6.114, -5.634], [-6.02, 10.033, -4.257], [-2.007, 6.02, -4.257], [-6.02, 6.02, -4.257], [2.007, 2.007, -4.257], [-2.007, 2.007, -4.257], [-10.033, 8.027, -2.838], [-2.007, 8.027, -2.838], [-6.02, 8.027, -2.838], [2.007, 4.013, -2.838], [-2.007, 4.013, -2.838], [-4.013, 8.027, -1.419], [0.0, 4.013, -1.419], [-4.013, 4.013, -1.419], [-8.027, 8.027, -1.419], [4.013, 4.013, -1.419], [-8.027, 6.02, 0.0], [0.0, 6.02, 0.0], [-4.013, 6.02, 0.0], [-8.027, 10.033, 0.0], [0.0, 2.007, 0.0], [-2.007, 6.02, 1.419], [2.007, 2.007, 1.419], [-2.007, 2.007, 1.419], [-6.02, 6.02, 1.419], [-6.02, 10.033, 1.419], [-2.007, 8.027, 2.838], [2.007, 4.013, 2.838], [-2.007, 4.013, 2.838], [-6.02, 8.027, 2.838], [-10.033, 8.027, 2.838], [0.0, 4.013, 4.257], [-8.027, 8.027, 4.257], [4.013, 4.013, 4.257], [-4.013, 4.013, 4.257], [-4.013, 8.027, 4.257], [-0.014, 6.002, 5.692], [-8.084, 10.021, 5.686], [0.0, 2.024, 5.686], [-3.98, 6.012, 5.712], [-7.994, 6.035, 5.671], [-6.031, 10.054, 7.011], [-2.017, 2.011, 7.082], [1.965, 2.071, 7.174], [-5.999, 6.092, 7.14], [-1.976, 5.911, 7.193], [-10.377, 8.003, 8.442], [-5.96, 3.994, 8.507], [2.176, 4.111, 8.629], [-5.949, 8.177, 8.68], [-1.963, 3.87, 8.722], [-4.094, 3.816, 10.145], [-3.86, 8.1, 10.149], [-7.603, 9.545, 10.231], [-0.402, 2.456, 10.262], [-8.014, 11.998, 10.258], [-6.215, 6.169, 10.366], [0.619, 5.186, 10.344], [-9.042, 7.237, 10.372], [-1.706, 1.661, 12.222], [-6.421, 10.473, 12.262], [-5.031, 5.073, 12.259], [0.295, 3.67, 12.305], [-3.082, 7.064, 12.3], [-7.795, 5.8, 12.381], [-8.42, 8.524, 12.379], [-2.348, 4.364, 12.414], [2.872, 3.101, 12.422], [-5.709, 7.757, 12.454], [-0.406, 6.403, 12.422], [1.032, 1.069, 12.514], [-6.594, 4.618, 14.441], [-4.607, 6.604, 14.472], [-3.927, 3.944, 14.505], [-0.576, 0.575, 14.521], [-1.942, 5.937, 14.509], [-5.283, 9.317, 14.547], [-1.265, 3.248, 14.533], [-7.271, 7.309, 14.546], [0.75, 5.277, 14.552], [-9.932, 7.965, 14.63], [1.417, 2.624, 14.613], [-7.94, 9.977, 14.688], [0.936, 1.08, 16.768], [-2.405, 4.411, 16.745], [-5.736, 7.759, 16.792], [2.957, 3.084, 16.802], [-0.405, 6.426, 16.736], [-7.743, 5.749, 16.788], [-1.748, 1.754, 16.76], [-5.1, 5.107, 16.74], [-8.421, 8.444, 16.81], [0.247, 3.771, 16.771], [-3.092, 7.119, 16.739], [-6.414, 10.447, 16.813], [-1.259, 3.273, 18.976], [-4.605, 6.621, 18.958], [-7.944, 9.972, 19.014], [0.742, 5.288, 18.954], [-6.61, 4.616, 18.96], [-9.958, 7.97, 19.014], [-0.575, 0.586, 18.996], [-3.936, 3.941, 18.958], [-7.263, 7.277, 19.003], [1.438, 2.586, 18.988], [-1.933, 5.95, 18.944], [-5.252, 9.28, 19.005]]}, "structure_relaxed_in_r2scan": {"lattice_angstrom": [[4.013, 4.013, 0.0], [-12.04, 8.027, 0.0], [-3.52, 1.638, 34.227]], "species": ["Mo", "Ir", "Mo", "Ir", "Mo", "Ir", "Mo", "Ir", "Ir", "Mo", "Ir", "Mo", "Ge", "Mo", "Mo", "Mo", "Mo", "Mo", "Ir", "Ir", "Ir", "Ir", "Ir", "Ir", "Ge", "Ge", "Ge", "Ge", "Ge", "Ge", "Ge", "Ge", "Ge", "Ge", "Ge", "Ge", "Ge", "Ge", "Ge", "Ge", "Ge", "Ge", "Ge", "Ge", "Ge", "Ge", "Ge", "Ge", "Ge", "Ge", "Ge", "Ge", "Ge", "Ge", "Ge", "Ge", "Ge", "Ge", "Ge", "Ge", "Ge", "Ge", "Ge", "Ge", "Ge", "Ge", "Ge", "Ge", "Ge", "Ge", "Ge", "Ge", "Ge", "Ge", "Ge", "Ge", "Ge", "Ge", "Ge", "Ge", "Ge", "Ge", "Ge", "Ge", "Ge", "Ge", "Ge", "Ge", "Ge", "Ge", "Ge", "Ge", "Ge", "Ge", "Ge", "Ir", "Ge", "Ge", "Ge", "Ir", "Ir", "Ir", "Ir", "Ir", "Mo", "Ir", "Mo", "Ge", "Mo", "Mo", "Mo", "Mo", "Mo", "Ir", "Ir", "Ir", "Ir", "Mo", "Ir", "Mo", "Mo", "Ir", "Mo", "Mo", "Mo", "Mo", "Mo", "Mo", "Mo", "Ir", "Ir", "Ir", "Ir", "Ir", "Ir", "Mo", "Mo", "Mo", "Mo", "Mo", "Mo", "Ir", "Ir", "Ir", "Ir", "Ir", "Ir"], "cartesian_positions_angstrom": [[-0.931, 0.767, -13.155], [-8.275, 10.157, -13.104], [1.104, 2.794, -13.121], [-10.284, 8.145, -13.096], [-4.222, 4.113, -13.031], [-6.941, 4.813, -13.042], [-2.229, 6.112, -13.007], [-4.94, 6.823, -13.048], [0.431, 5.464, -13.06], [-7.621, 7.484, -12.998], [-1.583, 3.46, -13.015], [-5.604, 9.491, -12.996], [-7.735, 11.58, -10.988], [-9.687, 9.654, -10.989], [-4.464, 8.401, -10.939], [-6.499, 6.38, -10.922], [-1.099, 4.931, -10.907], [-3.055, 2.98, -10.886], [-1.752, 7.697, -10.872], [-0.365, 2.207, -10.879], [-3.823, 5.687, -10.848], [1.547, 4.299, -10.848], [-7.118, 8.989, -10.805], [-9.21, 7.024, -10.756], [1.148, 2.762, -8.937], [-5.362, 5.152, -8.892], [-2.53, 6.537, -8.888], [-1.592, 1.357, -8.824], [-6.158, 7.847, -8.675], [-9.809, 8.235, -8.611], [-2.065, 3.954, -8.489], [-4.025, 7.95, -7.267], [-11.984, 8.102, -7.254], [-0.069, 3.867, -7.045], [-7.97, 8.06, -7.028], [-4.029, 4.126, -7.026], [0.007, 1.918, -5.61], [-8.015, 5.97, -5.734], [-8.025, 10.115, -5.709], [-0.006, 6.012, -5.74], [-4.025, 6.092, -5.614], [-6.02, 10.033, -4.257], [-2.007, 6.02, -4.257], [-6.02, 6.02, -4.257], [2.007, 2.007, -4.257], [-2.007, 2.007, -4.257], [-10.033, 8.027, -2.838], [-2.007, 8.027, -2.838], [-6.02, 8.027, -2.838], [2.007, 4.013, -2.838], [-2.007, 4.013, -2.838], [-4.013, 8.027, -1.419], [0.0, 4.013, -1.419], [-4.013, 4.013, -1.419], [-8.027, 8.027, -1.419], [4.013, 4.013, -1.419], [-8.027, 6.02, 0.0], [0.0, 6.02, 0.0], [-4.013, 6.02, 0.0], [-8.027, 10.033, 0.0], [0.0, 2.007, 0.0], [-2.007, 6.02, 1.419], [2.007, 2.007, 1.419], [-2.007, 2.007, 1.419], [-6.02, 6.02, 1.419], [-6.02, 10.033, 1.419], [-2.007, 8.027, 2.838], [2.007, 4.013, 2.838], [-2.007, 4.013, 2.838], [-6.02, 8.027, 2.838], [-10.033, 8.027, 2.838], [0.0, 4.013, 4.257], [-8.027, 8.027, 4.257], [4.013, 4.013, 4.257], [-4.013, 4.013, 4.257], [-4.013, 8.027, 4.257], [-0.019, 6.002, 5.694], [-8.069, 10.025, 5.675], [-0.005, 2.025, 5.679], [-3.978, 6.014, 5.681], [-7.999, 6.036, 5.669], [-6.026, 10.041, 7.019], [-2.018, 2.007, 7.071], [1.979, 2.086, 7.155], [-5.976, 6.08, 7.096], [-2.0, 5.914, 7.175], [-10.366, 8.016, 8.412], [-5.956, 4.009, 8.496], [2.19, 4.106, 8.634], [-5.923, 8.132, 8.687], [-1.99, 3.89, 8.706], [-4.106, 3.761, 10.103], [-3.864, 8.071, 10.16], [-7.549, 9.548, 10.237], [-0.425, 2.492, 10.238], [-7.983, 12.017, 10.239], [-6.27, 6.1, 10.322], [0.603, 5.153, 10.306], [-9.078, 7.326, 10.374], [-1.72, 1.66, 12.194], [-6.382, 10.456, 12.253], [-5.015, 5.042, 12.209], [0.276, 3.685, 12.313], [-3.074, 7.067, 12.306], [-7.795, 5.787, 12.374], [-8.418, 8.554, 12.39], [-2.365, 4.39, 12.386], [2.817, 3.109, 12.348], [-5.714, 7.73, 12.428], [-0.432, 6.389, 12.417], [0.983, 1.075, 12.472], [-6.615, 4.601, 14.444], [-4.604, 6.604, 14.46], [-3.915, 3.915, 14.486], [-0.573, 0.546, 14.499], [-1.92, 5.903, 14.502], [-5.273, 9.282, 14.517], [-1.264, 3.227, 14.484], [-7.252, 7.27, 14.521], [0.761, 5.247, 14.522], [-9.95, 7.942, 14.578], [1.427, 2.584, 14.603], [-7.943, 9.972, 14.623], [0.921, 1.073, 16.736], [-2.425, 4.403, 16.728], [-5.75, 7.753, 16.798], [2.929, 3.08, 16.812], [-0.404, 6.422, 16.749], [-7.769, 5.752, 16.802], [-1.748, 1.75, 16.714], [-5.096, 5.087, 16.69], [-8.426, 8.427, 16.734], [0.225, 3.762, 16.726], [-3.092, 7.102, 16.684], [-6.43, 10.437, 16.744], [-1.26, 3.254, 18.961], [-4.608, 6.603, 18.885], [-7.946, 9.965, 18.934], [0.738, 5.263, 18.891], [-6.618, 4.607, 18.884], [-9.959, 7.955, 18.961], [-0.575, 0.585, 18.982], [-3.946, 3.932, 18.962], [-7.275, 7.269, 18.99], [1.428, 2.566, 18.967], [-1.932, 5.937, 18.938], [-5.263, 9.277, 18.993]]}}, {"contact_face": "(001)", "contact_strains_percent": [2.8, -4.0], "area_angstrom2": 48.3, "formula": "Ge51Ir24Mo16", "electron_barrier_eV": 0.45, "hole_barrier_eV": 0.2, "interface_energy_J_per_m2": 1.11, "rough_electron_barriers_at_the_semiconductors_upper_and_lower_faces_from_the_field_in_its_middle_eV": [0.51, 0.39], "depth_of_the_deepest_atom_whose_bonding_differs_from_the_bulks_angstrom": 7.1, "k_mesh": [6, 4, 1], "largest_force_eV_per_angstrom": 0.157, "relaxation_settled": true, "thickest_mixed_layer_angstrom": 1.8, "contact_atoms": 40, "contact_atoms_over_3.6_angstrom_from_the_semiconductors": 18, "structure_from_the_learned_potential": {"lattice_angstrom": [[4.013, 4.013, 0.0], [-8.027, 4.013, 0.0], [-3.36, -0.477, 35.128]], "species": ["Mo", "Mo", "Mo", "Mo", "Ir", "Ir", "Ir", "Ir", "Ir", "Ir", "Ir", "Ge", "Ge", "Ge", "Ge", "Ge", "Ir", "Ge", "Ge", "Ge", "Ge", "Ge", "Ge", "Ge", "Ge", "Ge", "Ge", "Ge", "Ge", "Ge", "Ge", "Ge", "Ge", "Ge", "Ge", "Ge", "Ge", "Ge", "Ge", "Ge", "Ge", "Ge", "Ge", "Ge", "Ge", "Ge", "Ge", "Ge", "Ge", "Ge", "Ge", "Ge", "Ge", "Ge", "Ge", "Ge", "Ge", "Ge", "Ge", "Ge", "Ge", "Ir", "Ge", "Ge", "Ir", "Ir", "Ir", "Ir", "Ir", "Ir", "Ir", "Mo", "Mo", "Mo", "Mo", "Mo", "Mo", "Mo", "Mo", "Ir", "Ir", "Ir", "Ir", "Ir", "Ir", "Ir", "Ir", "Mo", "Mo", "Mo", "Mo"], "cartesian_positions_angstrom": [[-6.171, 3.986, -12.341], [-4.165, 6.003, -12.317], [-1.149, 2.974, -12.236], [0.82, 4.916, -12.237], [-3.708, 3.479, -11.543], [-0.632, 0.422, -11.539], [-1.729, 5.518, -11.462], [1.414, 2.436, -11.394], [-2.255, 1.891, -9.853], [-0.265, 3.947, -9.562], [-6.872, 3.351, -9.617], [0.104, 1.529, -9.414], [-2.708, 4.348, -9.36], [-4.624, 2.375, -9.322], [-4.954, 6.084, -9.374], [1.96, 4.034, -8.298], [-4.662, 4.238, -7.719], [-0.235, 3.986, -7.014], [-7.07, 4.05, -7.134], [-2.665, 4.118, -6.406], [-4.125, 6.144, -5.883], [0.042, 1.926, -5.704], [-0.043, 6.124, -5.759], [-2.007, 2.007, -4.257], [-2.007, 6.02, -4.257], [-6.02, 6.02, -4.257], [-2.007, 4.013, -2.838], [-6.02, 4.013, -2.838], [2.007, 4.013, -2.838], [0.0, 0.0, -1.419], [0.0, 4.013, -1.419], [-4.013, 4.013, -1.419], [0.0, 2.007, 0.0], [0.0, 6.02, 0.0], [-4.013, 6.02, 0.0], [-2.007, 6.02, 1.419], [2.007, 2.007, 1.419], [-2.007, 2.007, 1.419], [-6.02, 4.013, 2.838], [2.007, 4.013, 2.838], [-2.007, 4.013, 2.838], [0.0, 4.013, 4.257], [-4.013, 4.013, 4.257], [-8.027, 4.013, 4.257], [0.009, 6.036, 5.681], [-4.017, 6.02, 5.69], [-0.017, 1.99, 5.681], [-1.995, 6.094, 7.102], [-6.042, 5.939, 7.102], [-2.012, 2.004, 7.13], [-1.971, 4.096, 8.481], [1.957, 3.924, 8.478], [-6.026, 4.009, 8.674], [-0.006, 4.003, 9.97], [-3.88, 4.091, 10.004], [3.863, 3.923, 9.999], [-0.637, 1.988, 11.269], [-3.389, 2.009, 11.263], [-4.035, 6.014, 11.584], [0.6, 1.423, 13.349], [-4.634, 2.538, 13.352], [-2.018, 1.983, 13.492], [-2.467, 4.469, 13.549], [2.436, 3.511, 13.546], [-3.038, 6.961, 13.72], [-5.014, 5.028, 13.728], [-0.019, 3.995, 13.904], [-3.542, 3.452, 15.56], [-0.505, 0.517, 15.557], [-1.52, 5.516, 15.638], [1.484, 2.468, 15.63], [-4.03, 5.996, 16.342], [-6.034, 3.992, 16.363], [-1.013, 3.001, 16.364], [0.981, 4.982, 16.364], [0.484, 1.481, 17.99], [-2.532, 4.492, 17.981], [2.501, 3.49, 17.971], [-4.529, 2.485, 18.003], [-2.02, 1.983, 18.757], [-5.035, 4.999, 18.756], [-0.015, 3.991, 18.753], [-3.032, 7.002, 18.76], [-0.512, 0.488, 20.461], [-3.532, 3.479, 20.451], [1.489, 2.496, 20.465], [-1.528, 5.495, 20.458], [-1.036, 3.002, 21.227], [-4.033, 5.964, 21.218], [0.974, 5.014, 21.255], [-6.017, 3.99, 21.226]]}, "structure_relaxed_in_r2scan": {"lattice_angstrom": [[4.013, 4.013, 0.0], [-8.027, 4.013, 0.0], [-3.407, -0.454, 35.016]], "species": ["Mo", "Mo", "Mo", "Mo", "Ir", "Ir", "Ir", "Ir", "Ir", "Ir", "Ir", "Ge", "Ge", "Ge", "Ge", "Ge", "Ir", "Ge", "Ge", "Ge", "Ge", "Ge", "Ge", "Ge", "Ge", "Ge", "Ge", "Ge", "Ge", "Ge", "Ge", "Ge", "Ge", "Ge", "Ge", "Ge", "Ge", "Ge", "Ge", "Ge", "Ge", "Ge", "Ge", "Ge", "Ge", "Ge", "Ge", "Ge", "Ge", "Ge", "Ge", "Ge", "Ge", "Ge", "Ge", "Ge", "Ge", "Ge", "Ge", "Ge", "Ge", "Ir", "Ge", "Ge", "Ir", "Ir", "Ir", "Ir", "Ir", "Ir", "Ir", "Mo", "Mo", "Mo", "Mo", "Mo", "Mo", "Mo", "Mo", "Ir", "Ir", "Ir", "Ir", "Ir", "Ir", "Ir", "Ir", "Mo", "Mo", "Mo", "Mo"], "cartesian_positions_angstrom": [[-6.105, 3.976, -12.276], [-4.092, 5.986, -12.231], [-1.117, 2.926, -12.164], [0.913, 4.916, -12.171], [-3.64, 3.468, -11.481], [-0.584, 0.388, -11.458], [-1.638, 5.493, -11.457], [1.441, 2.432, -11.35], [-2.183, 1.899, -9.774], [-0.227, 3.955, -9.529], [-6.854, 3.236, -9.552], [0.182, 1.518, -9.339], [-2.668, 4.421, -9.303], [-4.559, 2.384, -9.31], [-4.972, 6.014, -9.314], [2.027, 4.027, -8.262], [-4.578, 4.155, -7.585], [-0.176, 3.96, -7.02], [-7.029, 4.045, -7.116], [-2.582, 4.089, -6.303], [-4.127, 6.134, -5.878], [0.047, 1.898, -5.704], [-0.074, 6.106, -5.772], [-2.007, 2.007, -4.257], [-2.007, 6.02, -4.257], [-6.02, 6.02, -4.257], [-2.007, 4.013, -2.838], [-6.02, 4.013, -2.838], [2.007, 4.013, -2.838], [0.0, 0.0, -1.419], [0.0, 4.013, -1.419], [-4.013, 4.013, -1.419], [0.0, 2.007, 0.0], [0.0, 6.02, 0.0], [-4.013, 6.02, 0.0], [-2.007, 6.02, 1.419], [2.007, 2.007, 1.419], [-2.007, 2.007, 1.419], [-6.02, 4.013, 2.838], [2.007, 4.013, 2.838], [-2.007, 4.013, 2.838], [0.0, 4.013, 4.257], [-4.013, 4.013, 4.257], [-8.027, 4.013, 4.257], [0.01, 6.037, 5.676], [-4.016, 6.02, 5.678], [-0.016, 1.99, 5.676], [-1.996, 6.087, 7.087], [-6.036, 5.95, 7.087], [-2.01, 2.006, 7.125], [-1.982, 4.095, 8.464], [1.969, 3.929, 8.462], [-6.026, 4.012, 8.646], [-0.006, 4.011, 9.94], [-3.898, 4.089, 9.983], [3.883, 3.935, 9.981], [-0.707, 2.004, 11.191], [-3.322, 2.004, 11.191], [-4.025, 6.019, 11.573], [0.574, 1.454, 13.358], [-4.61, 2.536, 13.36], [-2.013, 1.997, 13.423], [-2.474, 4.483, 13.532], [2.447, 3.517, 13.522], [-3.026, 6.971, 13.702], [-5.022, 5.043, 13.697], [-0.011, 4.01, 13.808], [-3.544, 3.475, 15.556], [-0.5, 0.515, 15.549], [-1.5, 5.518, 15.621], [1.471, 2.483, 15.615], [-4.026, 6.01, 16.293], [-6.042, 3.995, 16.348], [-1.017, 3.012, 16.345], [0.984, 4.991, 16.348], [0.489, 1.501, 17.968], [-2.522, 4.509, 17.963], [2.502, 3.5, 17.953], [-4.526, 2.487, 17.98], [-2.018, 1.994, 18.722], [-5.026, 5.002, 18.721], [-0.016, 4.0, 18.723], [-3.021, 7.009, 18.716], [-0.515, 0.491, 20.421], [-3.527, 3.484, 20.441], [1.493, 2.497, 20.423], [-1.522, 5.502, 20.446], [-1.02, 2.997, 21.189], [-4.038, 5.988, 21.166], [0.985, 5.0, 21.214], [-6.02, 4.0, 21.172]]}}, {"contact_face": "(100)", "contact_strains_percent": [2.3, -1.3], "area_angstrom2": 80.5, "formula": "Ge75Ir43Mo42", "electron_barrier_eV": 0.48, "hole_barrier_eV": 0.18, "interface_energy_J_per_m2": 1.37, "rough_electron_barriers_at_the_semiconductors_upper_and_lower_faces_from_the_field_in_its_middle_eV": [0.39, 0.56], "depth_of_the_deepest_atom_whose_bonding_differs_from_the_bulks_angstrom": 5.6, "k_mesh": [6, 2, 1], "largest_force_eV_per_angstrom": 0.055, "relaxation_settled": true, "thickest_mixed_layer_angstrom": 0.5, "contact_atoms": 85, "contact_atoms_over_3.6_angstrom_from_the_semiconductors": 60, "structure_from_the_learned_potential": {"lattice_angstrom": [[4.013, 4.013, 0.0], [-12.04, 8.027, 0.0], [3.978, -5.854, 36.504]], "species": ["Ir", "Mo", "Ir", "Ir", "Ir", "Ir", "Mo", "Mo", "Mo", "Mo", "Ir", "Mo", "Mo", "Mo", "Mo", "Mo", "Ir", "Ir", "Mo", "Mo", "Ir", "Ir", "Ir", "Ir", "Ge", "Ge", "Ge", "Ge", "Ge", "Ge", "Ge", "Ge", "Ge", "Ge", "Ge", "Ge", "Ge", "Ge", "Ge", "Ge", "Ge", "Ge", "Ge", "Ge", "Ge", "Ge", "Ge", "Ge", "Ge", "Ge", "Ge", "Ge", "Ge", "Ge", "Ge", "Ge", "Ge", "Ge", "Ge", "Ge", "Ge", "Ge", "Ge", "Ge", "Ge", "Ge", "Ge", "Ge", "Ge", "Ge", "Ge", "Ge", "Ge", "Ge", "Ge", "Ge", "Ge", "Ge", "Ge", "Ge", "Ge", "Ge", "Ge", "Ge", "Ge", "Ge", "Ge", "Ge", "Ge", "Ge", "Ge", "Ir", "Ge", "Ge", "Ge", "Ge", "Ge", "Ge", "Ge", "Ge", "Ir", "Mo", "Ir", "Ir", "Mo", "Mo", "Ir", "Mo", "Ir", "Mo", "Ir", "Mo", "Mo", "Ir", "Mo", "Ir", "Ir", "Mo", "Mo", "Mo", "Ir", "Mo", "Ir", "Ir", "Mo", "Mo", "Mo", "Mo", "Mo", "Mo", "Ir", "Ir", "Ir", "Ir", "Ir", "Ir", "Mo", "Mo", "Mo", "Mo", "Mo", "Mo", "Ir", "Ir", "Ir", "Ir", "Ir", "Ir", "Mo", "Mo", "Mo", "Mo", "Mo", "Mo", "Ir", "Ir", "Ir", "Ir", "Ir", "Ir"], "cartesian_positions_angstrom": [[-0.437, 6.381, -14.53], [-2.45, 4.357, -14.523], [-3.114, 7.089, -14.494], [-1.807, 1.656, -14.483], [-5.799, 7.73, -14.449], [0.872, 1.006, -14.44], [0.216, 3.693, -14.458], [-5.114, 5.052, -14.452], [2.893, 3.011, -14.442], [-7.783, 5.731, -14.444], [-8.468, 8.419, -14.391], [-6.462, 10.39, -14.415], [-1.98, 5.94, -12.435], [-0.671, 0.52, -12.37], [-4.623, 6.648, -12.36], [-7.304, 7.26, -12.33], [-1.356, 3.204, -12.33], [-3.967, 3.968, -12.311], [-10.011, 7.925, -12.312], [0.644, 5.287, -12.306], [-5.28, 9.296, -12.282], [1.356, 2.525, -12.275], [-6.642, 4.666, -12.259], [-7.996, 9.937, -12.024], [0.114, 3.546, -10.409], [-0.748, 6.641, -10.315], [-3.324, 5.412, -10.304], [-6.251, 9.988, -10.172], [-9.574, 10.021, -10.107], [-5.921, 5.981, -10.082], [-2.108, 1.967, -10.03], [-10.011, 8.001, -8.685], [-6.094, 8.002, -8.652], [2.166, 3.984, -8.53], [-5.917, 4.008, -8.522], [-2.186, 4.012, -8.496], [-4.047, 7.995, -7.217], [0.019, 4.055, -7.183], [-8.047, 7.984, -7.164], [-11.927, 8.057, -7.094], [-4.054, 4.023, -6.936], [0.008, 2.052, -5.7], [-8.028, 5.983, -5.725], [-8.018, 10.012, -5.712], [-0.006, 5.986, -5.646], [-4.017, 6.076, -5.659], [-6.02, 10.033, -4.257], [-2.007, 6.02, -4.257], [-6.02, 6.02, -4.257], [2.007, 2.007, -4.257], [-2.007, 2.007, -4.257], [-10.033, 8.027, -2.838], [-2.007, 8.027, -2.838], [-6.02, 8.027, -2.838], [2.007, 4.013, -2.838], [-2.007, 4.013, -2.838], [-4.013, 8.027, -1.419], [0.0, 4.013, -1.419], [-4.013, 4.013, -1.419], [-8.027, 8.027, -1.419], [4.013, 4.013, -1.419], [-8.027, 6.02, 0.0], [0.0, 6.02, 0.0], [-4.013, 6.02, 0.0], [-8.027, 10.033, 0.0], [0.0, 2.007, 0.0], [-2.007, 6.02, 1.419], [2.007, 2.007, 1.419], [-2.007, 2.007, 1.419], [-6.02, 6.02, 1.419], [-6.02, 10.033, 1.419], [-2.007, 8.027, 2.838], [2.007, 4.013, 2.838], [-2.007, 4.013, 2.838], [-6.02, 8.027, 2.838], [-10.033, 8.027, 2.838], [0.0, 4.013, 4.257], [-8.027, 8.027, 4.257], [4.013, 4.013, 4.257], [-4.013, 4.013, 4.257], [-4.013, 8.027, 4.257], [-0.058, 6.04, 5.645], [-8.051, 10.038, 5.61], [0.028, 1.99, 5.741], [-3.93, 5.996, 5.647], [-8.11, 6.026, 5.785], [-2.084, 1.809, 7.035], [-5.931, 6.266, 7.045], [-9.937, 9.944, 7.163], [-1.993, 6.016, 7.222], [-6.289, 10.147, 7.322], [-8.064, 5.954, 8.477], [1.928, 3.92, 8.686], [-3.241, 7.529, 8.799], [-5.919, 8.1, 8.752], [-0.678, 4.609, 8.866], [-8.839, 8.412, 8.865], [-11.47, 7.594, 8.992], [-4.891, 5.095, 8.987], [-2.867, 3.039, 9.015], [-6.667, 4.82, 10.824], [-7.393, 7.414, 10.95], [-8.041, 10.086, 10.927], [-1.35, 3.426, 10.962], [0.663, 5.391, 11.016], [-4.653, 6.805, 10.995], [1.322, 2.764, 10.97], [-0.707, 0.724, 11.014], [-5.32, 9.499, 10.95], [-1.994, 6.066, 11.05], [-3.996, 4.08, 11.001], [-10.074, 8.12, 11.11], [2.872, 3.18, 13.099], [-3.142, 7.249, 13.123], [-5.151, 5.217, 13.124], [-0.479, 6.544, 13.149], [-5.842, 7.881, 13.129], [-7.827, 5.883, 13.126], [-6.52, 10.528, 13.141], [-2.471, 4.548, 13.157], [-1.819, 1.862, 13.167], [0.193, 3.856, 13.169], [-8.503, 8.538, 13.17], [0.831, 1.206, 13.174], [-10.046, 8.132, 15.378], [-7.362, 7.459, 15.384], [-0.688, 0.77, 15.402], [0.657, 5.464, 15.397], [-2.014, 6.14, 15.385], [-4.684, 6.805, 15.364], [-8.029, 10.163, 15.38], [-5.344, 9.492, 15.363], [1.343, 2.81, 15.388], [-1.335, 3.476, 15.389], [-4.008, 4.152, 15.379], [-6.681, 4.813, 15.369], [2.87, 3.207, 17.591], [-6.494, 10.556, 17.58], [0.192, 3.879, 17.602], [-2.482, 4.547, 17.604], [-5.156, 5.209, 17.598], [-7.832, 5.869, 17.582], [-8.519, 8.539, 17.579], [-5.838, 7.869, 17.581], [0.846, 1.188, 17.588], [-1.831, 1.864, 17.604], [-0.493, 6.545, 17.602], [-3.165, 7.206, 17.598], [-10.042, 8.139, 19.783], [-7.371, 7.451, 19.768], [-0.68, 0.784, 19.792], [0.656, 5.475, 19.806], [-2.013, 6.128, 19.819], [-4.695, 6.784, 19.797], [-8.026, 10.169, 19.783], [-5.348, 9.479, 19.792], [1.344, 2.822, 19.798], [-1.334, 3.483, 19.827], [-4.009, 4.136, 19.825], [-6.687, 4.801, 19.818]]}, "structure_relaxed_in_r2scan": {"lattice_angstrom": [[4.013, 4.013, 0.0], [-12.04, 8.027, 0.0], [3.968, -5.831, 36.44]], "species": ["Ir", "Mo", "Ir", "Ir", "Ir", "Ir", "Mo", "Mo", "Mo", "Mo", "Ir", "Mo", "Mo", "Mo", "Mo", "Mo", "Ir", "Ir", "Mo", "Mo", "Ir", "Ir", "Ir", "Ir", "Ge", "Ge", "Ge", "Ge", "Ge", "Ge", "Ge", "Ge", "Ge", "Ge", "Ge", "Ge", "Ge", "Ge", "Ge", "Ge", "Ge", "Ge", "Ge", "Ge", "Ge", "Ge", "Ge", "Ge", "Ge", "Ge", "Ge", "Ge", "Ge", "Ge", "Ge", "Ge", "Ge", "Ge", "Ge", "Ge", "Ge", "Ge", "Ge", "Ge", "Ge", "Ge", "Ge", "Ge", "Ge", "Ge", "Ge", "Ge", "Ge", "Ge", "Ge", "Ge", "Ge", "Ge", "Ge", "Ge", "Ge", "Ge", "Ge", "Ge", "Ge", "Ge", "Ge", "Ge", "Ge", "Ge", "Ge", "Ir", "Ge", "Ge", "Ge", "Ge", "Ge", "Ge", "Ge", "Ge", "Ir", "Mo", "Ir", "Ir", "Mo", "Mo", "Ir", "Mo", "Ir", "Mo", "Ir", "Mo", "Mo", "Ir", "Mo", "Ir", "Ir", "Mo", "Mo", "Mo", "Ir", "Mo", "Ir", "Ir", "Mo", "Mo", "Mo", "Mo", "Mo", "Mo", "Ir", "Ir", "Ir", "Ir", "Ir", "Ir", "Mo", "Mo", "Mo", "Mo", "Mo", "Mo", "Ir", "Ir", "Ir", "Ir", "Ir", "Ir", "Mo", "Mo", "Mo", "Mo", "Mo", "Mo", "Ir", "Ir", "Ir", "Ir", "Ir", "Ir"], "cartesian_positions_angstrom": [[-0.431, 6.314, -14.496], [-2.441, 4.331, -14.528], [-3.109, 7.033, -14.491], [-1.799, 1.59, -14.463], [-5.803, 7.664, -14.464], [0.881, 0.941, -14.456], [0.235, 3.671, -14.433], [-5.111, 5.012, -14.411], [2.918, 2.973, -14.424], [-7.782, 5.676, -14.406], [-8.463, 8.357, -14.4], [-6.44, 10.333, -14.391], [-1.982, 5.89, -12.456], [-0.666, 0.509, -12.363], [-4.619, 6.658, -12.356], [-7.31, 7.212, -12.344], [-1.328, 3.179, -12.347], [-3.937, 3.944, -12.308], [-10.005, 7.901, -12.319], [0.675, 5.273, -12.23], [-5.283, 9.256, -12.254], [1.372, 2.476, -12.29], [-6.617, 4.62, -12.19], [-7.967, 9.902, -12.001], [0.132, 3.48, -10.389], [-0.941, 6.774, -10.346], [-3.307, 5.338, -10.299], [-6.245, 10.002, -10.139], [-9.549, 10.019, -10.101], [-5.871, 6.038, -10.076], [-2.06, 1.952, -10.021], [-10.008, 8.01, -8.666], [-6.098, 8.042, -8.618], [2.174, 3.977, -8.522], [-5.922, 4.113, -8.485], [-2.213, 3.926, -8.473], [-4.05, 8.015, -7.207], [0.01, 4.067, -7.19], [-8.048, 8.0, -7.138], [-11.926, 8.06, -7.079], [-4.062, 4.028, -6.906], [0.004, 2.06, -5.7], [-8.025, 5.996, -5.711], [-8.016, 10.025, -5.7], [-0.014, 5.985, -5.636], [-4.012, 6.087, -5.652], [-6.02, 10.033, -4.257], [-2.007, 6.02, -4.257], [-6.02, 6.02, -4.257], [2.007, 2.007, -4.257], [-2.007, 2.007, -4.257], [-10.033, 8.027, -2.838], [-2.007, 8.027, -2.838], [-6.02, 8.027, -2.838], [2.007, 4.013, -2.838], [-2.007, 4.013, -2.838], [-4.013, 8.027, -1.419], [0.0, 4.013, -1.419], [-4.013, 4.013, -1.419], [-8.027, 8.027, -1.419], [4.013, 4.013, -1.419], [-8.027, 6.02, 0.0], [0.0, 6.02, 0.0], [-4.013, 6.02, 0.0], [-8.027, 10.033, 0.0], [0.0, 2.007, 0.0], [-2.007, 6.02, 1.419], [2.007, 2.007, 1.419], [-2.007, 2.007, 1.419], [-6.02, 6.02, 1.419], [-6.02, 10.033, 1.419], [-2.007, 8.027, 2.838], [2.007, 4.013, 2.838], [-2.007, 4.013, 2.838], [-6.02, 8.027, 2.838], [-10.033, 8.027, 2.838], [0.0, 4.013, 4.257], [-8.027, 8.027, 4.257], [4.013, 4.013, 4.257], [-4.013, 4.013, 4.257], [-4.013, 8.027, 4.257], [-0.056, 6.04, 5.649], [-8.077, 10.039, 5.597], [0.04, 1.997, 5.748], [-3.97, 6.001, 5.641], [-8.114, 6.023, 5.787], [-2.08, 1.801, 7.024], [-5.946, 6.284, 7.091], [-9.938, 9.974, 7.198], [-2.017, 6.007, 7.204], [-6.317, 10.15, 7.288], [-8.102, 5.948, 8.48], [1.948, 3.945, 8.718], [-3.224, 7.536, 8.764], [-5.935, 8.153, 8.778], [-0.696, 4.596, 8.863], [-8.835, 8.41, 8.852], [-11.46, 7.605, 8.977], [-4.84, 5.071, 8.97], [-2.852, 3.017, 9.016], [-6.648, 4.824, 10.76], [-7.376, 7.395, 10.951], [-8.014, 10.075, 10.892], [-1.347, 3.425, 10.98], [0.65, 5.422, 10.984], [-4.626, 6.794, 10.99], [1.323, 2.733, 10.947], [-0.7, 0.739, 11.0], [-5.284, 9.472, 10.959], [-1.998, 6.067, 11.024], [-4.003, 4.077, 11.035], [-10.069, 8.107, 11.094], [2.878, 3.159, 13.057], [-3.14, 7.217, 13.111], [-5.142, 5.219, 13.122], [-0.496, 6.497, 13.147], [-5.838, 7.854, 13.112], [-7.815, 5.873, 13.141], [-6.502, 10.53, 13.132], [-2.454, 4.549, 13.147], [-1.834, 1.817, 13.152], [0.216, 3.86, 13.129], [-8.505, 8.503, 13.144], [0.834, 1.159, 13.16], [-10.031, 8.117, 15.363], [-7.352, 7.452, 15.356], [-0.688, 0.75, 15.367], [0.658, 5.449, 15.388], [-2.022, 6.117, 15.387], [-4.684, 6.789, 15.355], [-8.025, 10.158, 15.33], [-5.342, 9.48, 15.322], [1.344, 2.795, 15.327], [-1.331, 3.458, 15.337], [-4.008, 4.137, 15.333], [-6.679, 4.804, 15.334], [2.87, 3.2, 17.562], [-6.5, 10.544, 17.554], [0.195, 3.865, 17.55], [-2.482, 4.538, 17.569], [-5.155, 5.2, 17.56], [-7.832, 5.87, 17.565], [-8.51, 8.525, 17.547], [-5.831, 7.86, 17.553], [0.852, 1.178, 17.55], [-1.821, 1.852, 17.575], [-0.482, 6.534, 17.567], [-3.158, 7.194, 17.563], [-10.038, 8.125, 19.735], [-7.375, 7.442, 19.72], [-0.67, 0.76, 19.741], [0.66, 5.45, 19.75], [-2.015, 6.109, 19.767], [-4.7, 6.77, 19.741], [-8.033, 10.158, 19.77], [-5.345, 9.461, 19.783], [1.34, 2.815, 19.773], [-1.33, 3.479, 19.805], [-4.006, 4.124, 19.797], [-6.684, 4.794, 19.805]]}}, {"contact_face": "(001)", "contact_strains_percent": [6.7, 2.8], "area_angstrom2": 80.5, "formula": "Ge80Ir36Mo24", "electron_barrier_eV": 0.45, "hole_barrier_eV": 0.21, "interface_energy_J_per_m2": 0.49, "k_mesh": [6, 2, 1], "largest_force_eV_per_angstrom": 0.101, "relaxation_settled": true, "thickest_mixed_layer_angstrom": 0.6, "contact_atoms": 60, "contact_atoms_over_3.6_angstrom_from_the_semiconductors": 24, "structure_from_the_learned_potential": {"lattice_angstrom": [[4.013, 4.013, 0.0], [-12.04, 8.027, 0.0], [0.978, -3.012, 33.24]], "species": ["Mo", "Mo", "Mo", "Mo", "Mo", "Mo", "Ir", "Ir", "Ir", "Ir", "Ir", "Ir", "Ir", "Ir", "Ir", "Ir", "Ir", "Ge", "Ge", "Ge", "Ge", "Ge", "Ir", "Ge", "Ge", "Ge", "Ge", "Ge", "Ge", "Ge", "Ge", "Ge", "Ge", "Ge", "Ge", "Ge", "Ge", "Ge", "Ge", "Ge", "Ge", "Ge", "Ge", "Ge", "Ge", "Ge", "Ge", "Ge", "Ge", "Ge", "Ge", "Ge", "Ge", "Ge", "Ge", "Ge", "Ge", "Ge", "Ge", "Ge", "Ge", "Ge", "Ge", "Ge", "Ge", "Ge", "Ge", "Ge", "Ge", "Ge", "Ge", "Ge", "Ge", "Ge", "Ge", "Ge", "Ge", "Ge", "Ge", "Ge", "Ge", "Ge", "Ge", "Ge", "Ge", "Ge", "Ge", "Ge", "Ge", "Ge", "Ge", "Ge", "Ge", "Ir", "Ge", "Ge", "Ge", "Ge", "Ge", "Ir", "Ir", "Ir", "Ir", "Ir", "Ir", "Ir", "Ir", "Ir", "Ir", "Ir", "Mo", "Mo", "Mo", "Mo", "Mo", "Mo", "Mo", "Mo", "Mo", "Mo", "Mo", "Mo", "Ir", "Ir", "Ir", "Ir", "Ir", "Ir", "Ir", "Ir", "Ir", "Ir", "Ir", "Ir", "Mo", "Mo", "Mo", "Mo", "Mo", "Mo"], "cartesian_positions_angstrom": [[-7.82, 11.959, -14.36], [-9.806, 9.979, -14.357], [-4.36, 8.371, -13.96], [-3.015, 3.046, -14.036], [-0.945, 5.126, -14.032], [-6.254, 6.476, -13.924], [-9.019, 7.094, -13.994], [-6.963, 9.152, -13.957], [-3.598, 5.722, -13.37], [-1.696, 7.815, -13.265], [-0.362, 2.484, -13.453], [1.658, 4.481, -13.412], [-10.51, 8.681, -12.107], [-2.001, 4.092, -11.723], [-8.434, 10.641, -12.004], [-7.707, 5.812, -11.718], [-0.005, 6.115, -11.611], [-3.456, 7.351, -11.469], [-8.141, 8.216, -11.937], [-4.378, 4.533, -11.284], [-0.795, 0.961, -11.468], [0.396, 3.667, -11.37], [-5.821, 8.018, -11.353], [-6.107, 10.451, -10.867], [-1.857, 6.087, -9.979], [-6.046, 5.799, -9.942], [2.056, 2.261, -10.067], [-2.274, 2.055, -9.859], [-10.059, 8.04, -8.769], [-5.971, 7.999, -8.766], [-1.998, 4.084, -8.47], [-2.01, 7.956, -8.328], [1.991, 4.077, -8.381], [-8.017, 8.03, -7.311], [-11.96, 8.026, -7.144], [-4.105, 8.036, -7.124], [-3.987, 4.038, -7.02], [-0.014, 3.995, -7.025], [0.005, 1.968, -5.662], [-8.033, 6.068, -5.739], [-8.013, 9.993, -5.746], [0.005, 6.021, -5.647], [-4.025, 6.061, -5.653], [-6.02, 10.033, -4.257], [-2.007, 6.02, -4.257], [-6.02, 6.02, -4.257], [2.007, 2.007, -4.257], [-2.007, 2.007, -4.257], [-10.033, 8.027, -2.838], [-2.007, 8.027, -2.838], [-6.02, 8.027, -2.838], [2.007, 4.013, -2.838], [-2.007, 4.013, -2.838], [-4.013, 8.027, -1.419], [0.0, 4.013, -1.419], [-4.013, 4.013, -1.419], [-8.027, 8.027, -1.419], [4.013, 4.013, -1.419], [-8.027, 6.02, 0.0], [0.0, 6.02, 0.0], [-4.013, 6.02, 0.0], [-8.027, 10.033, 0.0], [0.0, 2.007, 0.0], [-2.007, 6.02, 1.419], [2.007, 2.007, 1.419], [-2.007, 2.007, 1.419], [-6.02, 6.02, 1.419], [-6.02, 10.033, 1.419], [-2.007, 8.027, 2.838], [2.007, 4.013, 2.838], [-2.007, 4.013, 2.838], [-6.02, 8.027, 2.838], [-10.033, 8.027, 2.838], [0.0, 4.013, 4.257], [-8.027, 8.027, 4.257], [4.013, 4.013, 4.257], [-4.013, 4.013, 4.257], [-4.013, 8.027, 4.257], [0.078, 6.029, 5.699], [-8.129, 10.026, 5.688], [0.003, 2.007, 5.815], [-4.042, 6.012, 5.635], [-7.998, 6.028, 5.636], [-2.017, 6.067, 6.95], [-6.041, 9.959, 6.904], [-6.017, 6.082, 7.09], [-2.024, 2.006, 7.306], [-10.01, 10.0, 7.313], [-2.292, 8.045, 8.426], [-1.961, 4.248, 8.625], [-10.079, 7.803, 8.506], [-5.892, 8.107, 8.564], [1.91, 4.431, 9.411], [-9.853, 10.019, 9.906], [-3.624, 5.655, 9.935], [-0.809, 6.972, 10.036], [-8.411, 6.539, 9.867], [-0.129, 2.191, 10.502], [-7.493, 9.346, 10.059], [-4.031, 8.112, 10.18], [-0.418, 4.614, 10.569], [-6.027, 6.09, 10.282], [-11.747, 7.816, 10.274], [-2.498, 2.659, 10.671], [-2.369, 6.476, 11.973], [-4.391, 4.483, 12.021], [-5.72, 9.801, 11.845], [-7.617, 7.708, 11.959], [1.039, 3.127, 12.529], [-1.013, 1.066, 12.552], [-7.037, 5.029, 12.596], [-4.954, 7.123, 12.596], [-10.286, 8.477, 12.472], [-8.397, 10.375, 12.516], [-1.793, 3.953, 12.924], [0.194, 5.934, 12.925], [-1.547, 7.655, 14.43], [-8.998, 7.016, 14.174], [-0.397, 2.509, 14.644], [-3.542, 5.655, 14.418], [-6.916, 9.082, 14.207], [1.588, 4.535, 14.683], [-4.211, 8.325, 14.93], [-7.659, 11.772, 14.778], [-2.971, 3.087, 15.327], [-6.253, 6.34, 14.881], [-9.685, 9.778, 14.84], [-0.978, 5.096, 15.315], [-2.641, 6.753, 17.03], [-5.993, 10.12, 16.499], [-1.217, 1.311, 16.9], [-4.683, 4.776, 16.945], [-8.003, 8.094, 16.474], [0.801, 3.297, 16.884], [-7.41, 5.533, 17.16], [-10.571, 8.664, 17.391], [-1.894, 4.042, 17.602], [-5.45, 7.533, 17.122], [-8.576, 10.672, 17.378], [0.054, 6.018, 17.635]]}, "structure_relaxed_in_r2scan": {"lattice_angstrom": [[4.013, 4.013, 0.0], [-12.04, 8.027, 0.0], [1.52, -3.488, 32.752]], "species": ["Mo", "Mo", "Mo", "Mo", "Mo", "Mo", "Ir", "Ir", "Ir", "Ir", "Ir", "Ir", "Ir", "Ir", "Ir", "Ir", "Ir", "Ge", "Ge", "Ge", "Ge", "Ge", "Ir", "Ge", "Ge", "Ge", "Ge", "Ge", "Ge", "Ge", "Ge", "Ge", "Ge", "Ge", "Ge", "Ge", "Ge", "Ge", "Ge", "Ge", "Ge", "Ge", "Ge", "Ge", "Ge", "Ge", "Ge", "Ge", "Ge", "Ge", "Ge", "Ge", "Ge", "Ge", "Ge", "Ge", "Ge", "Ge", "Ge", "Ge", "Ge", "Ge", "Ge", "Ge", "Ge", "Ge", "Ge", "Ge", "Ge", "Ge", "Ge", "Ge", "Ge", "Ge", "Ge", "Ge", "Ge", "Ge", "Ge", "Ge", "Ge", "Ge", "Ge", "Ge", "Ge", "Ge", "Ge", "Ge", "Ge", "Ge", "Ge", "Ge", "Ge", "Ir", "Ge", "Ge", "Ge", "Ge", "Ge", "Ir", "Ir", "Ir", "Ir", "Ir", "Ir", "Ir", "Ir", "Ir", "Ir", "Ir", "Mo", "Mo", "Mo", "Mo", "Mo", "Mo", "Mo", "Mo", "Mo", "Mo", "Mo", "Mo", "Ir", "Ir", "Ir", "Ir", "Ir", "Ir", "Ir", "Ir", "Ir", "Ir", "Ir", "Ir", "Mo", "Mo", "Mo", "Mo", "Mo", "Mo"], "cartesian_positions_angstrom": [[-7.544, 11.574, -13.918], [-9.548, 9.558, -13.894], [-4.277, 8.25, -13.777], [-2.847, 2.86, -13.841], [-0.873, 4.815, -13.833], [-6.244, 6.241, -13.682], [-9.009, 6.925, -13.772], [-6.888, 8.953, -13.724], [-3.513, 5.516, -13.612], [-1.537, 7.484, -13.622], [-0.156, 2.163, -13.629], [1.786, 4.221, -13.594], [-10.407, 8.434, -11.568], [-2.042, 3.988, -11.473], [-8.329, 10.446, -11.617], [-7.842, 5.627, -11.478], [0.045, 5.951, -11.582], [-3.293, 7.139, -11.647], [-8.049, 8.027, -11.745], [-4.469, 4.414, -11.58], [-0.828, 0.849, -11.58], [0.406, 3.478, -11.547], [-5.752, 7.744, -11.227], [-6.139, 10.156, -10.446], [-1.808, 6.086, -10.002], [-5.94, 5.603, -10.008], [1.935, 2.325, -9.951], [-2.225, 1.905, -9.887], [-10.11, 7.999, -8.695], [-5.911, 7.957, -8.703], [-2.007, 4.035, -8.567], [-1.964, 7.916, -8.298], [1.972, 4.072, -8.268], [-8.003, 8.027, -7.308], [-11.984, 8.014, -7.076], [-4.052, 8.038, -7.09], [-3.94, 4.015, -7.036], [-0.076, 4.003, -7.03], [-0.003, 1.985, -5.649], [-8.036, 6.074, -5.721], [-8.011, 9.975, -5.72], [-0.001, 6.02, -5.641], [-4.013, 6.038, -5.656], [-6.02, 10.033, -4.257], [-2.007, 6.02, -4.257], [-6.02, 6.02, -4.257], [2.007, 2.007, -4.257], [-2.007, 2.007, -4.257], [-10.033, 8.027, -2.838], [-2.007, 8.027, -2.838], [-6.02, 8.027, -2.838], [2.007, 4.013, -2.838], [-2.007, 4.013, -2.838], [-4.013, 8.027, -1.419], [0.0, 4.013, -1.419], [-4.013, 4.013, -1.419], [-8.027, 8.027, -1.419], [4.013, 4.013, -1.419], [-8.027, 6.02, 0.0], [0.0, 6.02, 0.0], [-4.013, 6.02, 0.0], [-8.027, 10.033, 0.0], [0.0, 2.007, 0.0], [-2.007, 6.02, 1.419], [2.007, 2.007, 1.419], [-2.007, 2.007, 1.419], [-6.02, 6.02, 1.419], [-6.02, 10.033, 1.419], [-2.007, 8.027, 2.838], [2.007, 4.013, 2.838], [-2.007, 4.013, 2.838], [-6.02, 8.027, 2.838], [-10.033, 8.027, 2.838], [0.0, 4.013, 4.257], [-8.027, 8.027, 4.257], [4.013, 4.013, 4.257], [-4.013, 4.013, 4.257], [-4.013, 8.027, 4.257], [0.057, 6.027, 5.665], [-8.067, 10.031, 5.681], [0.036, 2.004, 5.804], [-4.089, 6.02, 5.642], [-7.973, 6.019, 5.644], [-2.037, 6.089, 6.872], [-5.992, 9.928, 6.92], [-6.035, 6.08, 7.16], [-2.041, 1.962, 7.239], [-9.954, 9.928, 7.258], [-2.245, 7.966, 8.461], [-2.044, 4.303, 8.515], [-9.949, 7.642, 8.613], [-5.873, 8.096, 8.659], [1.898, 4.248, 9.114], [-9.809, 9.855, 9.756], [-3.572, 5.519, 10.104], [-0.849, 6.909, 10.15], [-8.47, 6.442, 10.181], [-0.048, 2.071, 10.345], [-7.39, 9.206, 10.254], [-3.976, 7.994, 10.178], [-0.326, 4.488, 10.251], [-6.027, 5.982, 10.152], [-11.818, 7.698, 10.124], [-2.412, 2.495, 10.27], [-2.271, 6.301, 12.191], [-4.232, 4.251, 12.189], [-5.59, 9.561, 12.25], [-7.572, 7.596, 12.222], [1.096, 3.001, 12.361], [-1.013, 0.986, 12.396], [-6.927, 4.932, 12.475], [-4.91, 6.905, 12.464], [-10.3, 8.331, 12.338], [-8.341, 10.326, 12.41], [-1.573, 3.624, 12.558], [0.426, 5.642, 12.586], [-1.762, 7.802, 14.502], [-9.146, 7.134, 14.397], [-0.43, 2.47, 14.535], [-3.765, 5.794, 14.516], [-7.129, 9.152, 14.447], [1.554, 4.467, 14.579], [-4.45, 8.469, 14.555], [-7.796, 11.823, 14.53], [-3.105, 3.142, 14.678], [-6.468, 6.481, 14.553], [-9.813, 9.805, 14.554], [-1.114, 5.148, 14.655], [-2.236, 6.27, 16.874], [-5.596, 9.65, 16.726], [-0.901, 0.912, 16.795], [-4.269, 4.254, 16.854], [-7.602, 7.621, 16.771], [1.121, 2.904, 16.834], [-6.919, 4.947, 16.795], [-10.264, 8.284, 16.772], [-1.572, 3.596, 16.902], [-4.938, 6.937, 16.755], [-8.265, 10.285, 16.792], [0.414, 5.603, 16.948]]}}], "notes_on_the_results": {"notes": ["at hole barriers under 0.02 eV the Fermi level is inside r²SCAN's own valence band, whose holes may hold the barrier up", "in 2 of its 4 cells the two crystals have mixed, so the interface isn't abrupt: the barrier there is that of the mixed layer found, and not of the contact's own crystal and face, and the interface energy includes the heat of that reaction, as far as this thin cell and short search let it go", "the search could add or remove atoms at the chemical potentials given, as if from a reservoir, and the interface energy includes what that gained; had the two crystals been their only source, with pure elements left over, the same cells would give 1.29 J/m², or less if those elements reacted in turn", "in cell 4 the thin contact has sheared, changed its structure or lost its order, as most atoms in its middle have left its crystal's sites, and the interface energy includes what that gained"]}, "run_times": ["structure search with the learned potential PET-MAD, 6 runs (91 to 176 atoms): 440 to 1,451 s each on 16 vCPUs (AMD EPYC, Intel Xeon).", "r²SCAN relaxation in our DFT code, 4 runs (91 to 160 atoms): 285 to 708 s each on 16 vCPUs (AMD EPYC, Intel Xeon).", "r²SCAN single point in our DFT code (147 atoms): 908 s on 16 vCPUs (AMD EPYC).", "r²SCAN single point in our DFT code, 2 runs (91 to 140 atoms): 121 to 239 s each on 16 vCPUs (AMD EPYC, Intel Xeon).", "r²SCAN single point in our DFT code (160 atoms): 175 s on 60 vCPUs (Intel Xeon)."]}